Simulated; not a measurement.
{"material": "Pnma SrRuO₃(101) on Fm-3m TbAs(100)", "family": "joints between two conductors", "design": {"substrate": "TbAs", "film": "SrRuO3", "fit": 1}, "method": "One abrupt interface between two stoichiometric slabs in vacuum, at 0 K, with the film strained to the substrate. Indices are on the axes of each space group's standard setting. Each crystal was relaxed beforehand in r²SCAN+rVV10 in VASP. The learned potential PET-MAD ranked its faces and endings, and with D3 chose the arrangement, and but for magnetic metals and some other magnets set the film's thinning and inner displacements and each slab's far face, which DFT holds as they are. r²SCAN+rVV10 in our DFT code (PAW, 480 eV, dipole correction) relaxed up to 6 Å on each side of the interface, and the same atoms of each slab alone, for up to three pairs of endings. The values are those of the pair with the highest work of separation less the cost of its two cuts, which is the potential's less what the bare slabs gain in DFT.", "check_against_measurements": {"summary": "The works were compared with published values for 30 pairs. The 6 pairs of solid elements, whose values rest on estimated surface energies, were 0.27 J/m² off (root mean square), but the 24 of a metal on a carbide, nitride or boride, mostly measured as liquid drops and then raised by 28% (the median by which the solid metals' calculated surface energies exceed their liquids' measured surface tensions), were 1.3 J/m² too high on average, and their differences hardly beat predicting none (1.15 against 1.26 J/m²). The work functions of 41 faces, nearly all of elements, were 0.31 eV off, and 0.11 eV too low on average. Works between other compounds, and the distance, are unchecked. About a fifth of the library was added after this comparison: most of its magnets, ordered alloys and semimetals, every crystal of over 24 atoms, and those with Pr, Nd or a noble gas.", "properties": {"work of separation": {"bar": "missed, with an error in a change of 1.18 J/m², against a bar of 0.45 and 1.44 for predicting no change", "least_change_taken_as_resolved": "1.45 J/m²"}, "contact potential": {"bar": "missed, with an error in a change of 0.41 eV, against a bar of 0.30 and 0.82 for predicting no change", "least_change_taken_as_resolved": "0.45 eV"}}}, "known_limit": "Where our DFT code holds a lanthanide's 4f shell in the core, it uses pslibrary's PAW files with an added f projector. That projector was set by agreement with VASP, so a repeat in VASP isn't wholly independent.", "warnings": ["The 4f electrons of Tb are held in the core, as for a trivalent atom, by pslibrary's PAW files with an added f projector that was set by agreement with VASP.", "Nothing tests how far the two crystals would react in time, or whether this interface could be grown. Other faces, endings or oxygen contents can give very different values."], "caution": "Some of these results are doubtful; see the notes after them.", "substrate": {"formula": "TbAs", "space_group": "Fm-3m", "lattice_lengths_A": [5.824, 5.824, 5.824], "face": "(100)", "cells_in_the_ending": 1, "outer_planes_before_relaxing": "TbAs, TbAs at 2.9 Å", "on_the_relaxed_bare_face": "each element's outermost atom lies at a depth of 0.0 Å for As and 0.1 Å for Tb", "bare_work_function_eV": 3.98}, "film": {"formula": "SrRuO3", "space_group": "Pnma", "lattice_lengths_A": [5.531, 7.848, 5.568], "face": "(101)", "cells_in_the_ending": 1, "outer_planes_before_relaxing": "Ru₄O₄, O₄ at 0.5 Å, Sr₄O₄ at 2.2 Å", "on_the_relaxed_bare_face": "each element's outermost atom lies at a depth of 0.0 Å for O, 0.3 Å for Ru and 1.9 Å for Sr", "note": "The lattice lengths are the unstrained crystal's, and the bare levels the strained film's.", "bare_work_function_eV": 5.02}, "fit": "1 cell of SrRuO₃(101) on 4 of TbAs(100), with [10-1] along [011], in 67.8 Å² and 92 atoms; the film is strained by +5.0% and +4.9% in the plane and −5.4% along its normal", "values": {"work_of_separation_J_per_m2": 3.32, "shortest_distance_across_A": 2.22, "contact_potential_eV": 1.04}, "standard_errors": {}, "definitions": {"work_of_separation_J_per_m2": "The energy to part the interface into two relaxed slabs, with the film still strained.", "shortest_distance_across_A": "The shortest distance between an atom of the substrate and one of the film.", "contact_potential_eV": "The film's work function less the substrate's, on the bare faces that join."}, "search": ["the learned potential PET-MAD, with D3's dispersion, relaxed 32 placings of 2 pairs of endings, and has a work of separation of 3.39 J/m² for this one", "TbAs ends, before relaxing and in one cell of its face, in TbAs, TbAs at 2.9 Å", "SrRuO₃ ends, before relaxing and in one cell of its face, in Ru₄O₄, O₄ at 0.5 Å, Sr₄O₄ at 2.2 Å", "the potential has no spin, and was given Y in place of Tb", "in the search, ferromagnetic SrRuO₃ kept its bulk's structure throughout"], "other_endings": [], "bonding": "shortest distance across 2.22 Å (O–Tb, the film's atom first); contacts within 1.17 times their covalent radii and 0.7 Å of both atoms' shortest: O–Tb 14.7 per nm² at 2.22–2.79 Å, Ru–As 5.9 per nm² at 2.38–2.39 Å", "structure": {"cell_A": [[8.236, 0.0, 0.0], [0.0, 8.236, 0.0], [0.0, 0.0, 33.6]], "symbols": "Tb As Tb As Tb As Tb As Tb As Tb As Tb As Tb As Tb As Tb As Tb As Tb As Tb As Tb As Tb As Tb As Sr Sr O O O O Sr Sr O O O O Ru Ru Ru Ru O O O O Sr Sr O O O O Sr Sr O O O O Ru Ru Ru Ru O O O O Sr Sr O O O O Sr Sr O O O O Ru Ru Ru Ru O O O O", "substrate_atoms": 32, "positions_from_the_learned_potential_A": [[2.06, 2.06, 6.75], [8.24, 0.0, 6.61], [8.24, 0.0, 9.54], [2.06, 2.06, 9.57], [2.07, 2.06, 12.44], [8.24, 4.12, 12.46], [0.14, 8.23, 15.89], [2.14, 2.18, 15.2], [2.06, 6.18, 6.75], [8.24, 4.12, 6.61], [8.24, 4.12, 9.54], [2.06, 6.18, 9.57], [2.06, 6.18, 12.44], [0.01, 0.0, 12.48], [8.2, 4.11, 16.08], [2.14, 6.03, 15.2], [6.17, 2.06, 6.75], [4.12, 0.0, 6.61], [4.12, 0.0, 9.54], [6.17, 2.06, 9.57], [6.18, 2.07, 12.45], [4.13, 4.12, 12.42], [4.04, 8.23, 16.0], [6.06, 1.95, 15.19], [6.17, 6.18, 6.75], [4.12, 4.12, 6.61], [4.12, 4.12, 9.54], [6.17, 6.18, 9.57], [6.18, 6.17, 12.45], [4.11, 0.0, 12.44], [4.2, 4.11, 16.16], [6.06, 6.28, 15.19], [8.13, 4.1, 26.99], [4.04, 4.1, 26.97], [6.23, 5.93, 26.9], [6.23, 2.28, 26.9], [1.63, 6.4, 26.9], [1.63, 1.81, 26.9], [3.83, 8.22, 26.83], [7.97, 8.22, 26.8], [5.79, 8.22, 25.26], [3.95, 5.93, 25.26], [3.95, 2.28, 25.26], [1.64, 4.1, 25.24], [6.01, 2.05, 25.04], [1.89, 2.05, 25.04], [1.89, 6.16, 25.04], [6.01, 6.16, 25.04], [2.13, 8.22, 24.85], [8.07, 6.4, 24.83], [8.07, 1.81, 24.83], [6.22, 4.1, 24.83], [4.04, 4.1, 23.28], [8.18, 4.1, 23.26], [2.14, 5.93, 23.19], [2.14, 2.28, 23.19], [5.78, 6.4, 23.19], [5.78, 1.81, 23.19], [7.97, 8.22, 23.12], [3.88, 8.22, 23.09], [1.7, 8.22, 21.55], [8.09, 5.93, 21.55], [8.09, 2.28, 21.55], [5.79, 4.1, 21.52], [1.91, 2.05, 21.33], [6.03, 2.05, 21.33], [6.03, 6.16, 21.33], [1.91, 6.16, 21.33], [6.28, 8.22, 21.14], [3.97, 6.4, 21.12], [3.97, 1.81, 21.12], [2.13, 4.1, 21.11], [8.18, 4.1, 19.57], [4.09, 4.1, 19.55], [6.29, 5.93, 19.48], [6.29, 2.28, 19.48], [1.69, 6.4, 19.48], [1.69, 1.81, 19.48], [3.88, 8.22, 19.41], [8.03, 8.22, 19.38], [5.85, 8.22, 17.84], [4.0, 5.93, 17.84], [4.0, 2.28, 17.84], [1.7, 4.1, 17.81], [6.06, 2.05, 17.62], [1.94, 2.05, 17.62], [1.94, 6.16, 17.62], [6.06, 6.16, 17.62], [2.19, 8.22, 17.43], [8.12, 6.4, 17.41], [8.12, 1.81, 17.41], [6.27, 4.1, 17.4]], "relaxed_positions_A": [[2.06, 2.06, 6.75], [8.24, 0.0, 6.61], [8.24, 0.0, 9.54], [2.06, 2.06, 9.57], [2.06, 2.06, 12.41], [8.23, 4.12, 12.49], [0.1, 8.23, 15.87], [2.09, 2.18, 15.18], [2.06, 6.18, 6.75], [8.24, 4.12, 6.61], [8.24, 4.12, 9.54], [2.06, 6.18, 9.57], [2.06, 6.18, 12.41], [0.0, 0.0, 12.49], [8.14, 4.11, 15.94], [2.09, 6.04, 15.18], [6.17, 2.06, 6.75], [4.12, 0.0, 6.61], [4.12, 0.0, 9.54], [6.17, 2.06, 9.57], [6.17, 2.07, 12.41], [4.12, 4.12, 12.47], [4.03, 8.23, 15.93], [6.13, 1.94, 15.17], [6.17, 6.18, 6.75], [4.12, 4.12, 6.61], [4.12, 4.12, 9.54], [6.17, 6.18, 9.57], [6.17, 6.17, 12.41], [4.11, 0.0, 12.49], [4.25, 4.11, 16.1], [6.12, 6.27, 15.17], [8.16, 4.11, 27.2], [4.07, 4.11, 27.18], [6.27, 5.93, 27.11], [6.27, 2.28, 27.11], [1.67, 6.4, 27.11], [1.67, 1.81, 27.11], [3.86, 8.22, 27.04], [8.01, 8.22, 27.01], [5.83, 8.22, 25.47], [3.98, 5.93, 25.47], [3.98, 2.28, 25.47], [1.68, 4.11, 25.45], [6.04, 2.05, 25.25], [1.92, 2.05, 25.25], [1.92, 6.16, 25.25], [6.04, 6.16, 25.25], [2.17, 8.22, 25.06], [8.1, 6.4, 25.04], [8.1, 1.81, 25.04], [6.26, 4.11, 25.04], [4.07, 4.11, 23.49], [8.22, 4.11, 23.47], [2.18, 5.93, 23.4], [2.18, 2.28, 23.4], [5.81, 6.4, 23.4], [5.81, 1.81, 23.4], [8.01, 8.22, 23.33], [3.92, 8.22, 23.3], [1.85, 8.22, 21.68], [8.11, 6.07, 21.67], [8.11, 2.14, 21.66], [5.96, 4.11, 21.67], [1.93, 2.06, 21.45], [6.05, 2.04, 21.46], [6.06, 6.18, 21.46], [1.93, 6.15, 21.45], [6.13, 8.22, 21.26], [3.99, 6.26, 21.27], [3.99, 1.95, 21.27], [2.01, 4.11, 21.23], [8.08, 4.11, 19.68], [4.15, 4.1, 19.71], [6.27, 5.94, 19.53], [6.26, 2.27, 19.53], [1.75, 6.41, 19.53], [1.75, 1.8, 19.53], [3.81, 8.22, 19.59], [8.1, 8.22, 19.57], [5.49, 8.23, 17.71], [4.01, 5.66, 17.71], [4.01, 2.55, 17.71], [1.35, 4.11, 17.68], [6.07, 1.99, 17.56], [1.93, 2.09, 17.55], [1.93, 6.13, 17.55], [6.07, 6.23, 17.56], [2.41, 8.22, 17.44], [8.13, 6.71, 17.5], [8.13, 1.5, 17.5], [6.47, 4.11, 17.41]], "largest_force_eV_per_A": 0.072}, "notes_on_the_results": {"warnings": ["TbAs has few states at its Fermi level, which its faces, strain or doping can therefore move, and it's calculated without spin–orbit coupling."]}, "run_times": ["structure search with the learned potential PET-MAD and D3 (92 atoms): 160 s on 16 vCPUs (AMD EPYC).", "r²SCAN+rVV10 relaxation of a slab in our DFT code, 3 runs (32 to 92 atoms): 41 to 693 s each on 16 vCPUs (Intel Xeon).", "r²SCAN+rVV10 single point of a slab in our DFT code, 2 runs (60 to 92 atoms): 224 to 564 s each on 60 vCPUs (AMD EPYC).", "r²SCAN+rVV10 single point of a slab in our DFT code (32 atoms): 263 s on 16 vCPUs (Intel Xeon).", "r²SCAN+rVV10 relaxation of a slab in our DFT code (60 atoms): 1,237 s on 16 vCPUs (Intel Xeon)."]}